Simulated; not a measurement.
{"formula": "ZrCl2", "space_group": "R3m", "property": "relaxed structure and ground state", "method": {"name": "B3LYP", "program": "dft", "in_general": "The crystal is relaxed with density functional theory in a plane-wave PAW code, using B3LYP, a hybrid functional that was fitted to molecules, with a fifth of exact exchange, with spin. DFT starts from a learned potential's guess (PET-MAD or PET-OMat) where that lies near the starting structure, and from the starting structure too where the guess goes far. A few collinear magnetic orders are tried wherever a moment survives, and the relaxation keeps the starting symmetry unless such an order lowers it. All this is at 0 K, for perfectly ordered crystals, without zero-point energy, spin–orbit coupling, a Hubbard U or long-range dispersion forces. Here r²SCAN relaxes each crystal first and searches its magnetic orders. B3LYP then relaxes it again on a coarser k-mesh, and its energy is corrected to the usual mesh by the change that r²SCAN shows between the two. In HSE06, where we tested it, that leaves an error of about 2 meV per atom in an insulator, and up to 20 in a metal. Where both functionals give a crystal no moments and a gap of over 0.15 eV, and r²SCAN shows that the coarser mesh displaces its structure, that is corrected in the same way."}, "caution": "Some of these results are doubtful; see the notes after them.", "values": {"volume_Å3_per_atom": 33.37, "density_g_per_cm3": 2.69, "formation_energy_eV_per_atom": -1.836, "band_gap_eV": 1.98, "least_direct_gap_eV": 2.56, "magnetic_order": "none"}, "structure": {"cell": {"a": 3.449, "c": 29.159}, "sites": [["Zr", "3a", 0, 0, 0], ["Cl", "3a", 0, 0, 0.2745], ["Cl", "3a", 0, 0, 0.3922]], "relaxed_in": "B3LYP", "starting_structure": "a measured one from the Crystallography Open Database", "before_relaxation": {"space_group": "R3m", "cell": {"a": 3.382, "c": 19.38}, "sites": [["Zr", "3a", 0, 0, 0], ["Cl", "3a", 0, 0, 0.246], ["Cl", "3a", 0, 0, 0.421]]}}, "measured": ["The calculation began from the structure of COD 1530902 (Vestnik Moskovskogo Universiteta, Khimiya 14, 67, 1973)."], "notes_on_the_results": {"notes": ["Relaxed ZrCl₂: space group R3m, 3 atoms in the primitive cell, 33.37 Å³ per atom, 2.69 g/cm³", "Neighbours: Zr has 6 Cl at 2.63 Å and 6 Zr at 3.45 Å [ZrCl₆ trigonal prism]. Cl1 has 3 Zr at 2.63 Å. Cl2 has 3 Zr at 2.63 Å.", "The strongest bonds, judged by their lengths, form layers, and the shortest contact between those is Cl–Cl at 6.59 Å.", "Formation energy: −1.836 eV per atom, from hcp Zr (space group P6_3/mmc) and Cl₂ molecules.", "Magnetism: no moments. No lower state with moments came from a search in r²SCAN.", "r²SCAN had relaxed the crystal to 22.56 Å³ per atom.", "Band gap (B3LYP): 1.98 eV, indirect, from a point near k = (0.33, 0.33, 0.33) to a point near k = (0.09, 0.09, 0). The least direct gap is 2.56 eV, at a point near k = (0.08, 0.08, 0). On this structure r²SCAN's gap is 1.20 eV, and its least direct gap is 1.69 eV. Here k is in the reciprocal axes of the conventional cell."], "on_the_method": {"caveats": ["Its layers, chains or molecules are all but unbound in this functional, so its volume probably depends on where the relaxation stopped."]}}, "run_times": {"this_calculation": ["r²SCAN single point, 5 runs: from 1 s (3 atoms, 100 k-points, light settings) to 16 s (3 atoms, 196 k-points, spin-polarised) on 4 vCPUs (Intel Xeon), summing to 38 s.", "r²SCAN relaxation, 2 runs (3 atoms): 16 s (578 k-points, 4 steps) and 26 s (196 k-points, 7 steps) on 4 vCPUs (Intel Xeon).", "B3LYP relaxation, 2 runs (3 atoms): 36 s (64 k-points, 2 steps) and 2.8 min (100 k-points, 23 steps) on 16 vCPUs (AMD EPYC).", "r²SCAN single point with band energies, 3 runs (3 atoms, 100 k-points): from 4 s (bands at 8 k-points) to 12 s (bands at 90 k-points) on 4 vCPUs (Intel Xeon), summing to 22 s.", "B3LYP single point with band energies (3 atoms, 169 k-points, bands at 6 k-points): 42 s on 16 vCPUs (AMD EPYC).", "Together these used 72 vCPU-minutes."]}}